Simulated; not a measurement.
{"formula": "BaHgMnBr4", "space_group": "P2_1/m", "property": "magnetic ground state among collinear orders", "method": {"name": "r²SCAN+U+rVV10 (U = 1.7 eV on Mn)", "program": "dft", "known_error": "On oxides and halides with a U in our tests, it told rightly whether a magnet has a net moment or is an antiferromagnet in 158 of 184, missed measured ordered moments by 0.3 μB on average, and gave an order to 10 of 11 that really have none. Its competing phases and elements may have used any of our builds. Put on one zero, their energies agreed within 0.13 meV per atom in nine of ten, but about one magnetic run in fifty ended in another state."}, "notes": ["The moments are spins alone, and a site's is that within a sphere whose radius is about 0.4 of its atom's shortest bond.", "The values with spin–orbit coupling rest on a further run, with no atom moved and the spins started along c. All the others leave it out.", "In our tests on five chlorides and bromides, the gap in r²SCAN with a U was up to 1.5 eV too narrow."], "caution": "Some of these results are doubtful; see the notes after them.", "values": {"magnetic_order": "antiferromagnetic", "kind_of_order_is_decided_in_this_method": true, "net_moment_μB_per_formula_unit": 0.0, "site_moments_μB": {"Mn": [4.38, -4.38]}, "with_spin_orbit": {"sizes_of_spin_moments_μB": {"Mn": 4.38}}, "without_it_on_the_same_k_points": {"sizes_of_spin_moments_μB": {"Mn": 4.38}}, "list_of_orders": [{"order": "the ground state's order (spins opposed in half of the Mn–Mn pairs at 5.60 Å, half at 6.80 Å, none at 7.35 Å and all at 7.39 Å)", "energy_meV_per_magnetic_atom": -3.8}, {"order": "spins opposed in none of the Mn–Mn pairs at 5.60 Å, all at 6.80 Å, none at 7.35 Å and none at 7.39 Å", "energy_meV_per_magnetic_atom": -3.5}, {"order": "spins opposed in none of the Mn–Mn pairs at 5.60 Å, all at 6.80 Å, all at 7.35 Å and none at 7.39 Å", "energy_meV_per_magnetic_atom": -3.5}, {"order": "spins opposed in all of the Mn–Mn pairs at 5.60 Å, none at 6.80 Å, all at 7.35 Å and none at 7.39 Å", "energy_meV_per_magnetic_atom": -3.5}, {"order": "parallel spins", "energy_meV_per_magnetic_atom": 0}]}, "structure": {"cell": {"a": 7.348, "b": 7.393, "c": 9.195, "beta": 107.22}, "sites": [["Ba", "2e", 0.2032, 0.25, 0.461], ["Hg", "2e", 0.63, 0.25, 0.9108], ["Mn", "2e", 0.6302, 0.25, 0.2365], ["Br", "2e", 0.2793, 0.25, 0.136], ["Br", "2e", 0.6611, 0.25, 0.5343], ["Br", "4f", 0.139, 0.01, 0.7403]], "relaxed_in": "r²SCAN+U+rVV10 (U = 1.7 eV on Mn)", "starting_structure": "a calculated one from the Alexandria database"}, "ground_state": {"method": "r²SCAN+U+rVV10", "program": "dft", "energy_above_hull_meV_per_atom": 129}, "notes_on_the_results": {"notes": ["By their coarse meshes of k-points, the list's energies can be several meV off.", "The crystal's relaxation moved far from the starting structure.", "Spins are opposed in half of the Mn–Mn pairs at 5.60 Å and in half at 6.80 Å. The spins form alternating (011) layers, 5.7 Å apart.", "This is the lowest state found from 15 collinear starts. The list's distances and energies, per Mn, are from rougher runs with fewer k-points, on the structure relaxed from parallel spins. With the two compared states relaxed and with the full k-points, this state lies 4.0 meV per Mn below parallel spins. The list leaves out further states, from −3.2 up."]}}